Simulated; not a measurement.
{"formula": "BiCuO2", "space_group": "P2_1/m", "property": "point defect", "of": {"defect": "Pb on Bi's site"}, "method": {"name": "HSE06 supercell at one k-point, with the atoms held where r²SCAN+rVV10 left them after a search in PBEsol, and corrected for its size", "program": "VASP 6.6.1, with our DFT code for the band gap and the permittivities, and pydefect 0.10.1 for the correction"}, "notes": ["Charges from +1 to −1 were calculated, in a supercell of 64 atoms whose images lie 9.7 Å apart. There, at one mean-value k-point, away from Γ, VASP relaxed seven defect structures with PBEsol, and then, with r²SCAN+rVV10, the best at each charge that the defect held. A relaxation stops, often at its first step in the second functional, once it is predicted to gain under 4 meV more in the first or 8 meV in the second, and that gain is counted. One that runs out of steps may have up to 50 meV left. The size correction (after Kumagai and Oba) uses a static permittivity of 7 to 37 by axis.", "Spin–orbit coupling is left out, and could move a level in the 6p shell of Pb by half an eV or more, though hardly one in its 6s shell.", "Only the nearest neighbours are listed, so longer bonds may be left out.", "The remaining notes are on the crystal's structure and ground state.", "r²SCAN binds monovalent Cu in oxides too weakly against divalent Cu and the metal, by about 0.1 eV for each Cu atom in our test against measurement. So it makes Cu₂O unstable against CuO and Cu, though the real one is stable.", "r²SCAN+rVV10 puts Cu's and Ag's filled d levels too high, so such a compound's gap is typically 0.8 to 1.5 eV too narrow, and can close."], "caution": "Some of these results are doubtful; see the notes after them.", "values": {"host_band_gap_eV": 1.83, "stable_charges": [0, -1], "transition_levels": [{"charges": "0/-1", "above_valence_band_eV": null, "below_conduction_band_eV": null}]}, "structure": {"cell": {"a": 6.019, "b": 3.559, "c": 6.624, "beta": 117.71}, "sites": [["Bi", "2e", 0.0864, 0.25, 0.2723], ["Cu", "2e", 0.4667, 0.25, 0.8393], ["O", "2e", 0.1248, 0.25, 0.6964], ["O", "2e", 0.7994, 0.25, 0.9205]], "relaxed_in": "r²SCAN+rVV10", "starting_structure": "a calculated one from the Materials Project"}, "ground_state": {"method": "r²SCAN+rVV10", "program": "our DFT code", "energy_above_hull_meV_per_atom": 63, "magnetic_order": "none"}, "notes_on_the_results": {"notes": ["VASP then ran HSE06 on two of the defect's structures and on the perfect cell, with the atoms held. Those are the states that were stable in r²SCAN or might become so, and the hybrid hasn't tested any other charge. The valence-band top is the perfect cell's highest level, moved by r²SCAN's step from its k-point to the true top, and the gap of 1.8 eV is HSE06's by our DFT code. These values leave out spin–orbit coupling, which narrows the ground state's gap by 0.07 eV.", "A carrier is widely spread in the hybrid. In so small a cell its exchange with itself and the size correction then make its level too deep, so that isn't settled. In our tests such acceptors came out 0.15 to 0.35 eV deeper than measured.", "As the Fermi level rises through the gap, the defect's charge goes from 0 to −1. (0/−1) isn't settled, and came out 0.24 eV above the valence-band top and 1.59 eV below the conduction-band bottom. No positive state was found to be stable in the gap.", "Counting from the valence-band top, the study from r²SCAN+rVV10's energies, in the same gap, has (0/−1) shallow, about 0.044 eV from the valence-band top by a hydrogen-like model.", "At a charge of −1, it has 6 O at 2.36 to 2.72 Å, where Bi had 6 O at 2.16 to 2.71 Å. At a charge of 0, with one unpaired electron and 30% of the atoms' spin on one Cu, it has 6 O at 2.35 to 2.72 Å, where Bi had 6 O at 2.16 to 2.71 Å.", "At a charge of 0, HSE06 leaves a force of 0.8 eV/Å, net of any in the perfect cell, on an atom, so that state might gain up to some tenths of an eV by relaxing. At a charge of 0 a carrier has a wide orbital, which in so small a cell gains up to 0.13 eV too much by exchange with itself, so it may be bound that much less.", "The remaining notes are on the crystal's structure and ground state.", "Learned potentials relaxed some other structures of this formula and put them higher, and DFT didn't calculate them, so one may still be lower."], "on_the_method": {"known_error": "Only two deep acceptors' levels were checked, which were 0.06 and 0.13 eV deeper than measured."}}, "run_times": {"this_property": ["Our DFT code, r²SCAN single point, 2 runs (8 atoms): 7 s (80 k-points) and 12 s (288 k-points) on 4 vCPUs (AMD EPYC).", "Our DFT code, r²SCAN single point with band energies, 3 runs (8 atoms, 80 k-points): from 9 s (bands at 42 k-points) to 17 s (bands at 153 k-points) on 4 vCPUs (AMD EPYC), summing to 35 s.", "Our DFT code, HSE06 single point with band energies (8 atoms, 128 k-points, bands at 2 k-points): 60 s on 16 vCPUs (AMD EPYC).", "Our DFT code, r²SCAN single point with band energies (8 atoms, 150 k-points, bands at 4 k-points): 9 s on 4 vCPUs (AMD EPYC).", "Our DFT code, r²SCAN DFPT Γ-point phonons, permittivity and Born charges with their ground state (8 atoms, 180 k-points, further k-points of its own for the field's response): 44 s on 16 vCPUs (AMD EPYC).", "pydefect, finite-size charge corrections, 11 runs: 2 to 3 s each on 4 vCPUs, summing to 25 s.", "Its runs, timed or not, include those on the perfect crystal, and the semilocal search for the defect's structures."]}}